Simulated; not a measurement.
{"formula": "C34H32CoN6O6", "space_group": "P-1", "property": "refractive index and optical absorption", "method": {"name": "r²SCAN+rVV10 by independent particles, moved to HSE06's gap, without excitons, local fields, phonons or spin–orbit coupling", "program": "dft", "known_error": "We have no test on magnets, and in our tests on 54 other crystals with direct gaps over 1.2 eV, it missed the refractive index measured below the gap by 3% on average."}, "notes": ["HSE06 can hold up moments and open a false gap in a compound that is really a metal, as many with one d electron or a mixed valence are.", "The onsets share the error of HSE06's gap. In our tests on 44 magnetic insulators of 3d metals, HSE06 missed the measured gap, mostly an edge of absorption, by 0.7 eV on average, and was usually too wide.", "Coordinates of k are in the reciprocal axes of the conventional cell.", "The remaining notes are on the crystal's structure and ground state.", "Without a U, the gap in r²SCAN+rVV10 of a compound with moments on an open d shell can be several times too narrow.", "r²SCAN+rVV10 can choose the wrong magnetic order, or give one to a crystal that really has none."], "caution": "Some of these results are doubtful; see the notes after them.", "values": {"refractive_index_at_long_wavelengths": 1.8, "electronic_permittivity": 3.23, "refractive_index_at_589_nm": 1.94, "refractive_index_at_589_nm_by_polarisation": {"at 36° from b": 1.71, "at 25° from a": 1.85, "at 38° from c": 2.23}, "birefringence_at_long_wavelengths": 0.258, "birefringence_at_589_nm": 0.514, "abbe_number": null, "onset_of_direct_absorption_at_1_per_μm_eV": 2.25, "onset_above_band_gap_eV": 0.01, "onset_of_direct_absorption_at_10_per_μm_eV": 4.11, "direct_absorption_at_589_nm_per_μm": 0, "efficiency_of_an_ideal_solar_cell_0.5_μm_thick_by_direct_absorption_percent": 11.7}, "structure": {"cell": {"a": 5.93, "b": 9.436, "c": 13.469, "alpha": 91.15, "beta": 92.69, "gamma": 103.67}, "sites": [["N", "2i", 0.0199, 0.2158, 0.9553], ["N", "2i", 0.0934, 0.5236, 0.4788], ["N", "2i", 0.3294, 0.1371, 0.7475], ["H", "2i", 0.0528, 0.5921, 0.8403], ["H", "2i", 0.0256, 0.2065, 0.7462], ["H", "2i", 0.004, 0.2364, 0.5628], ["H", "2i", 0.0818, 0.87, 0.7456], ["H", "2i", 0.1963, 0.7215, 0.61], ["H", "2i", 0.3285, 0.5955, 0.1573], ["H", "2i", 0.3324, 0.8331, 0.0793], ["H", "2i", 0.3032, 0.0608, 0.8648], ["H", "2i", 0.373, 0.2826, 0.985], ["H", "2i", 0.3595, 0.9053, 0.4481], ["H", "2i", 0.3684, 0.9261, 0.9157], ["H", "2i", 0.3147, 0.1751, 0.4622], ["H", "2i", 0.3665, 0.9299, 0.2642], ["H", "2i", 0.4059, 0.53, 0.913], ["H", "2i", 0.484, 0.5636, 0.4008], ["H", "2i", 0.4004, 0.589, 0.7328], ["Co", "1a", 0, 0, 0], ["C", "2i", 0.022, 0.6943, 0.6364], ["C", "2i", 0.0421, 0.223, 0.2889], ["C", "2i", 0.0416, 0.486, 0.8718], ["C", "2i", 0.1392, 0.4295, 0.404], ["C", "2i", 0.1685, 0.6169, 0.1261], ["C", "2i", 0.1723, 0.7497, 0.0831], ["C", "2i", 0.1578, 0.1824, 0.7], ["C", "2i", 0.1451, 0.1973, 0.5977], ["C", "2i", 0.2225, 0.3155, 0.9532], ["C", "2i", 0.2402, 0.4513, 0.9127], ["C", "2i", 0.2666, 0.2603, 0.2536], ["C", "2i", 0.3326, 0.1719, 0.1699], ["C", "2i", 0.3629, 0.4676, 0.3686], ["C", "2i", 0.3191, 0.1644, 0.5423], ["C", "2i", 0.4265, 0.3828, 0.2947], ["C", "2i", 0.5, 0.8802, 0.4082], ["C", "2i", 0.5025, 0.8932, 0.3058], ["O", "2i", 0.1765, 0.063, 0.1365], ["O", "2i", 0.3055, 0.0126, 0.9295], ["O", "2i", 0.4652, 0.789, 0.8595]], "relaxed_in": "r²SCAN+rVV10", "starting_structure": "a measured one from the Crystallography Open Database"}, "ground_state": {"method": "r²SCAN+rVV10", "program": "dft", "energy_above_hull_meV_per_atom": 203, "magnetic_order": "ferromagnetic", "kind_of_order_is_decided_in_this_method": false}, "notes_on_the_results": {"notes": ["Every transition is moved up by 1.68 eV, which makes the least direct gap 2.25 eV, as in HSE06. That is also its band gap, to within 0.02 eV.", "The transition across r²SCAN+rVV10's least direct gap, at the zone-boundary point k = (0.5, 0, −0.5), is weak: its Kane energy 2|p|²/m is 0.07 eV, as a mean over polarisations. The first transition at that point whose mean Kane energy is 1 eV or more lies 1.91 eV higher.", "Some polarisation reaches 1 per μm at 2.25 eV, but from 2.80 to 3.08 eV none does, and only at 3.79 eV do they all. The first polarisation lies at 37° from c and the last at 44° from a, 61° apart. In between, the strongest absorption falls back to 0.00 per μm, at 2.95 eV.", "Up to 9 eV, the mean ε₂, smoothed by 0.1 eV, has peaks of 0.81 at 2.3 eV, 4.1 at 4.3 eV, 0.50 at 4.8 eV and 4.7 at 7.3 eV.", "The mean index doesn't rise from 656 nm to 486, where it is 1.88 and 1.73, so it has no Abbe number.", "Sunlight (AM1.5G) offers 10.0 mA/cm² above the band gap of 2.24 eV, of which a film 500 nm thick on a mirror, with no reflection at its front, absorbs 6.6. With only the radiative loss of a perfect absorber with that gap, a film's efficiency would be 11.7%. That is as uncertain as the absorption near the edge.", "The shift exceeds the gap that it corrects, so the strength of the absorption near the edge is uncertain. Where that absorption is strong, the index is uncertain too, even at long wavelengths. In a magnet one shift for all transitions is crude, and those within an ion's own shell, which colour many such crystals, are missing. Local fields would lower the index and the absorption most for light polarised perpendicular to its chains.", "A weaker band lies below the main absorption, and the onset at 1 per μm may be either's.", "The remaining notes are on the crystal's structure and ground state.", "Its volume ends 8% smaller than in the measured structure from which it began. The calculation leaves out thermal and zero-point expansion.", "The magnetic order is undecided, since the lowest states are too close to rank with confidence."]}, "run_times": {"this_property": ["HSE06 single point with band energies (79 atoms, 12 k-points, bands at 5 k-points, spin-polarised): 1.7 min on 32 vCPUs (AMD EPYC).", "r²SCAN+rVV10 single point with independent-particle optics (79 atoms, 64 k-points, 315 bands, k·p interpolation between the k-points, spin-polarised): 4.3 min on 16 vCPUs (AMD EPYC).", "r²SCAN+rVV10 single point with independent-particle optics (79 atoms, 64 k-points, 1 k-point for the optics, 98 empty bands, spin-polarised): 3.8 min on 16 vCPUs (AMD EPYC).", "Together these used 3.1 vCPU-hours."]}}